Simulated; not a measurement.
{"formula": "NaAuGe", "space_group": "Imm2", "property": "Seebeck coefficient against doping and temperature", "of": {"carriers": "electrons"}, "method": {"name": "Boltzmann equation at a constant relaxation time, on r²SCAN's bands with spin–orbit coupling", "program": "The DFT code and BoltzTraP2 26.3.1", "known_error": "In our tests on six undoped semimetals at 300 K, it had the wrong sign in four, and missed the measured coefficients by 9 to 177 μV/K. In later tests with the DFT code on ScAs and WSi₂, whose bands overlap by over 1 eV, it had the right signs, and missed their small coefficients by up to 7 μV/K. Our only test on a doped crystal whose bands overlap by over 0.1 eV in r²SCAN was Cu₃SbSe₄, which is really a semiconductor, and there it missed measured coefficients by up to 340 μV/K."}, "notes": ["Each mass is that of one parabolic band with as many electrons and the same conductivity or Seebeck coefficient. Those are of the electrons alone, and count the undoped crystal's own among them. The Seebeck mass is null where no such band was found.", "The values without an axis are for grains of all orientations side by side.", "While one sign of carrier conducts, the coefficient depends on how the relaxation time changes with energy, and not on its length. The second set of values has scattering in proportion to the density of states, which in doped crystals missed measurements by more, nearly always falling short, and sometimes had the wrong sign. Among undoped semimetals it had the measured sign in CoSi, NbP, NbAs, TaAs and ScAs, but on r²SCAN's bands not in Fe₂VAl.", "Doping only moves the Fermi level in the static crystal's bands, which is crude at 10²¹ per cm³. Phonon drag and polarons are left out, and whether the crystal can be so doped or so heated isn't calculated."], "caution": "Some of these results are doubtful; see the notes after them.", "values": {"seebeck_coefficient_microvolt_per_K": null}, "structure": {"cell": {"a": 4.429, "b": 7.237, "c": 7.54}, "sites": [["Na", "2a", 0, 0, 0], ["Na", "2b", 0, 0.5, 0.1224], ["Au", "4d", 0, 0.2055, 0.4051], ["Ge", "4d", 0, 0.3239, 0.7286]], "relaxed_in": "r²SCAN", "starting_structure": "a measured one from the Crystallography Open Database"}, "ground_state": {"method": "r²SCAN", "program": "dft", "energy_above_hull_meV_per_atom": 0, "magnetic_order": "none"}, "notes_on_the_results": {"notes": ["The interpolation puts a band edge 74 meV beyond every calculated level, which is more than our check allows. So the figures are only a guide, and aren't counted as this crystal's values.", "The undoped crystal's own electrons and holes change the coefficient by 10 μV/K or more up to 10²¹ per cm³ at 300 K, up to 10²¹ at 600 K and up to 10²¹ at 900 K, and the second set's often at heavier doping and lower temperature too. Those values, of which some even have their sign reversed, hang on the overlap, and on giving electrons and holes the same relaxation time. r²SCAN can close a real gap.", "The bands have an overlap of 3.33 eV, against an overlap of 3.33 eV without spin–orbit coupling. A narrow gap or an overlap can change much with the method, and these results with it.", "Within 0.3 eV of their bottom, the conduction bands have minima at a point near k = (0.39, 0, 0.01) (2 valleys, in one spin–orbit branch) and at a point near k = (0.35, 0, 0) (2 valleys, in one spin–orbit branch, 0.11 eV higher). Here k is in the reciprocal axes of the conventional cell. Valleys with a barrier of under 15 meV between them count as one. Where the coupling parts the spins, a valley that is named for a point may lie beside it.", "BoltzTraP2 interpolated the bands from 832 k-points that symmetry leaves distinct, and misses further points in and around the overlap by about 11 meV.", "If the real crystal has a gap, even HSE06 may leave it too narrow or closed, since the structure was relaxed without one, which can move the bonds that set it.", "The undoped values hang on the overlap, and the coefficient above all on the assumption that electrons and holes have the same relaxation time. At 300, 600 and 900 K the two sets disagree even in its sign, so the bands alone don't settle it.", "No doping that was calculated gives the coefficient the carriers' own sign, so they have no power factor.", "The remaining notes are on the crystal's structure and ground state.", "Learned potentials relaxed some other structures of this formula and put them higher, and DFT didn't calculate them, so one may still be lower."]}, "run_times": {"this_property": ["r²SCAN+SOC single point with band energies, 4 runs (6 atoms, 500 k-points): from 19 s (bands at 59 k-points) to 39 s (bands at 262 k-points) on 16 vCPUs (AMD EPYC), summing to 2.1 min.", "BoltzTraP2, band interpolation and Boltzmann transport (6 atoms, 14 bands, 832 irreducible k-points): 33 s on 4 vCPUs (Intel Xeon).", "BoltzTraP2, band interpolation and search for valleys (6 atoms, 14 bands, 832 irreducible k-points): 24 s on 4 vCPUs (Intel Xeon).", "Together these used 38 vCPU-minutes."]}}